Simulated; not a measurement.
{"formula": "Hf5Rh4Zn", "space_group": "P4/mmm", "property": "Bader charges", "method": {"name": "r²SCAN, with Bader's analysis of the density", "program": "our DFT code", "known_error": "In our tests on over 100 crystals, our DFT code's and VASP's mean charges of an element differed by 0.01 e in the median, and by about 0.3 e at most, in perchlorates, where our DFT code's match a calculation with all the electrons."}, "notes": ["Sites are numbered by element in the order of the structure's list, and are given only where an element's atoms differ by 0.05 e or more.", "A Bader charge is not an oxidation state: in a salt it's usually smaller, and in an alloy it also counts how the atoms share the space.", "Our own script averages the atoms' charges, and gives any maximum of the density on a bond between two like atoms of a non-metal or metalloid to those atoms.", "Electrons between the atoms, as in an electride, count as an atom's unless the density has a maximum there.", "The values leave out spin–orbit coupling."], "values": {"mean_charges_e": {"Hf": 1.52, "Rh": -1.64, "Zn": -1.04}, "charges_of_unlike_sites_e": {"Hf1": 1.62, "Hf2": 1.6, "Hf3": 1.4, "Rh1": -1.61, "Rh2": -1.68}, "mean_basin_volumes_Å3": {"Hf": 13.9, "Rh": 21.3, "Zn": 18.4}}, "structure": {"cell": {"a": 3.31, "c": 15.788}, "sites": [["Hf", "1a", 0, 0, 0], ["Hf", "2g", 0, 0, 0.1994], ["Hf", "2g", 0, 0, 0.3974], ["Rh", "2h", 0.5, 0.5, 0.0988], ["Rh", "2h", 0.5, 0.5, 0.2982], ["Zn", "1d", 0.5, 0.5, 0.5]], "relaxed_in": "r²SCAN", "starting_structure": "a calculated one from the Alexandria database"}, "ground_state": {"method": "r²SCAN", "program": "our DFT code", "energy_above_hull_meV_per_atom": 52, "magnetic_order": "none"}, "run_times": {"this_property": ["Our DFT code, r²SCAN single point with Bader charges (10 atoms, 484 k-points): 34 s on 4 vCPUs (AMD EPYC)."]}}